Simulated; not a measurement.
{"formula": "Na2Mn3Br6Cl2", "space_group": "R-3m", "property": "refractive index and optical absorption", "method": {"name": "r²SCAN+U+rVV10 by independent particles, moved to HSE06's gap, without excitons, local fields, phonons or spin–orbit coupling", "program": "dft", "known_error": "We have no test on magnets, and in our tests on 54 other crystals with direct gaps over 1.2 eV, it missed the refractive index measured below the gap by 3% on average."}, "notes": ["In a magnet one shift for all transitions is crude, and those within an ion's own shell, which colour many such crystals, are missing.", "The onsets share the error of HSE06's gap. We have no test on such salts of divalent manganese, and in our tests on ten ionic halides without moments, to which it gave 4 to 6 eV, HSE06 was 1.1 to 2.6 eV narrower than the measured band gap.", "The remaining notes are on the crystal's structure and ground state.", "In our tests on five chlorides and bromides, the gap in r²SCAN with a U was up to 1.5 eV too narrow.", "r²SCAN+U+rVV10 can choose the wrong magnetic order, or give one to a crystal that really has none."], "caution": "The crystal's structure or ground state is in some doubt; see the notes after the results.", "values": {"refractive_index_at_long_wavelengths": 1.8, "electronic_permittivity": 3.22, "refractive_index_at_589_nm": 1.83, "refractive_index_at_589_nm_by_polarisation": {"across c": 1.83, "along c": 1.82}, "birefringence_at_long_wavelengths": 0.012, "birefringence_at_589_nm": 0.013, "abbe_number": 33, "onset_of_direct_absorption_at_1_per_μm_eV": 5.19, "onset_above_band_gap_eV": 0.72, "onset_of_direct_absorption_at_10_per_μm_eV": 5.69, "direct_absorption_at_589_nm_per_μm": 0, "efficiency_of_an_ideal_solar_cell_0.5_μm_thick_by_direct_absorption_percent": 0.0}, "structure": {"cell": {"a": 7.677, "c": 20.893}, "sites": [["Na", "6c", 0, 0, 0.3363], ["Mn", "9d", 0.5, 0, 0.5], ["Br", "18h", 0.1635, 0.8365, 0.2407], ["Cl", "6c", 0, 0, 0.103]], "relaxed_in": "r²SCAN+U+rVV10 (U = 1.7 eV on Mn)", "starting_structure": "a calculated one, made by putting other elements into a structure from the Materials Project or the Crystallography Open Database and relaxing it with the learned potential PET-OMat"}, "ground_state": {"method": "r²SCAN+U+rVV10", "program": "dft", "energy_above_hull_meV_per_atom": 30, "magnetic_order": "antiferromagnetic", "kind_of_order_is_decided_in_this_method": false}, "notes_on_the_results": {"notes": ["Every transition is moved up by 0.68 eV, which makes the least direct gap 4.47 eV, as in HSE06. That is also its band gap.", "The transition across r²SCAN+U+rVV10's least direct gap is forbidden or nearly so: its Kane energy 2|p|²/m is under 0.01 eV. The first transition at that point whose mean Kane energy is 1 eV or more lies 1.18 eV higher.", "Direct absorption that is under 1 per μm, but can still matter in a thick piece, begins at the least direct gap of 4.47 eV.", "The polarisations' onsets lie close together: their spread, from where one reaches 1 per μm to where all do, is 0.04 eV.", "Up to 11 eV, the mean ε₂, smoothed by 0.1 eV, has peaks of 4.2 at 7.9 eV and 4.6 at 9.9 eV.", "The remaining notes are on the crystal's structure and ground state.", "The magnetic order is undecided, since the lowest states are too close to rank with confidence.", "The gap depends on the order: in r²SCAN+U+rVV10 and on the same k-points, another state, with a net moment of 15.0 μB per formula unit, has a gap that is 0.09 eV narrower."]}, "run_times": {"this_property": ["HSE06 single point with band energies (26 atoms, 16 k-points, bands at 2 k-points, spin-polarised): 87 s on 32 vCPUs (Intel Xeon).", "r²SCAN+U+rVV10 single point with independent-particle optics (26 atoms, 64 k-points, 276 bands, k·p interpolation between the k-points, spin-polarised): 3.1 min on 16 vCPUs (Intel Xeon).", "r²SCAN+U+rVV10 single point with independent-particle optics (26 atoms, 64 k-points, 1 k-point for the optics, 92 empty bands, spin-polarised): 51 s on 16 vCPUs (Intel Xeon).", "Together these used 1.8 vCPU-hours."]}}